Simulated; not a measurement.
{"material": "Al(111) on SrF₂(110) (fluorite structure)", "family": "metal films on oxides and halides", "design": {"metal": "Al(111)", "substrate": "SrF2(110)"}, "interface": "Al(111) on SrF₂(110) (fluorite structure)", "metal_structure": "fcc", "model": "A clean film on a clean face, at 0 K. It is strained to a common cell with at least six of its atoms to a layer, and never to a smaller one or a multiple of that, even where the two lattices match, so it usually meets the face at many different sites. The work of adhesion is the work to part them, or twice the metal's surface energy if that is less. The contact angle follows from it by the Young–Dupré equation.", "method": "r²SCAN+rVV10 with PAW at 450 eV, in the DFT code. The learned potential PET-MAD searched for the face's reconstruction and the film's placing, and DFT relaxed the lowest that it found, with the ceramic's lower half held and the film's outer layers rigid. There is no dipole correction. Each material's crystal and surface energy, and an insulator's band edges, were calculated once beforehand, and aren't among this design's timed runs.", "check_against_measurements": {"summary": "The work of adhesion was compared with published wetting, mostly read at second hand (Harding 1970, Ogino 1973, Li 1992, Gladkikh 2015, and others). Nearly all is of liquid drops, whose works were divided by 0.78, the median ratio of the liquids' measured tensions to the calculated surface energies. On 46 pairs, changes were 0.73 J/m² off, against 0.84 for predicting none, but changes of substrate alone were no better than predicting none, and Fe, Co and Ni on silica came out about 1 J/m² too low. So the least change is supported only for a change of metal. A single contact angle, fitted to all pairs, does better, at 0.60. Pairs that reacted in the laboratory were left out, though some are allowed here, such as Ti on MgO. The angle was not scored, and the height and the barrier are unchecked. Three pairs that were found later, on Y₂O₃ and BaTiO₃, were missed by 0.4 to 0.6 J/m², and leave those figures nearly as they are. Only 16 of the listed crystals were compared, so the rest are unchecked, as are films of Sb, Bi and compounds.", "properties": {"work of adhesion": {"bar": "missed, with an error in a change of 0.73 J/m² where at most 0.45 was allowed, and 73% of signs right where 80% were needed", "least_change_taken_as_resolved": "0.8 J/m²"}}, "failed": {"a work of adhesion's change between two substrates": "an error in a change of 0.68 J/m², against a bar of 0.45 and 0.60 for predicting no change"}}, "caution": "Some of these results are doubtful; see the notes after them.", "work_of_adhesion_J_per_m2": 0.54, "work_to_part_J_per_m2": 0.54, "work_to_part_before_sides_relax_J_per_m2": 0.99, "work_to_part_by_PET_MAD_J_per_m2": 0.5, "contact_angle_degrees": 118, "metal_surface_energy_J_per_m2": 1.03, "ceramic_surface_energy_mean_of_both_faces_J_per_m2": 0.75, "first_layer_above_highest_ceramic_atom_angstrom": 2.56, "first_layer_to_nearest_ceramic_atom": {"Al–F": {"least_angstrom": 1.83, "mean_angstrom": 3.34}, "Al–Sr": {"least_angstrom": 3.36, "mean_angstrom": 3.72}}, "area_angstrom2": 70.5, "film_principal_strains": [-0.0044, -0.0664], "angle_as_laid_between_film_shortest_in_plane_bond_and_face_shortest_repeat_degrees": 11.4, "k_mesh": [4, 3, 1], "electron_barrier_with_HSE06_edges_eV": 2.76, "ceramic_HSE06_gap_on_its_mesh_eV": 9.11, "barrier_range_over_the_middle_atoms_eV": 0.4, "barrier_definition": "The bulk's HSE06 conduction edge, lined up on the electrostatic potential at the slab's middle atoms, less the slab's r²SCAN+rVV10 Fermi level. The range is the span of those atoms' line-ups. That span is between single sites of a thin, relaxed slab, and isn't the mean's error. In 101 test designs the innermost atoms alone moved the mean by at most about 0.25 eV.", "bulk_HSE06_and_r2SCAN_edges_seconds_on_16_CPUs": 8, "structure_relaxed_by_PET_MAD": {"cell_angstrom": [[4.075, 5.763, 0.0], [-8.151, 5.763, 0.0], [0.0, 0.0, 29.493]], "elements": ["F", "F", "F", "Sr", "Sr", "Sr", "F", "F", "F", "F", "F", "F", "Sr", "Sr", "Sr", "F", "F", "F", "F", "F", "F", "Sr", "Sr", "Sr", "F", "F", "F", "F", "F", "F", "Sr", "Sr", "Sr", "F", "F", "F", "F", "F", "F", "Sr", "Sr", "Sr", "F", "F", "F", "Al", "Al", "Al", "Al", "Al", "Al", "Al", "Al", "Al", "Al", "Al", "Al", "Al", "Al", "Al", "Al", "Al", "Al", "Al", "Al", "Al", "Al", "Al", "Al", "Al", "Al", "Al", "Al", "Al", "Al", "Al", "Al", "Al", "Al", "Al", "Al", "Al", "Al", "Al", "Al", "Al", "Al", "Al", "Al"], "positions_angstrom": [[-6.113, 4.409, 5.5], [2.038, 4.409, 5.5], [-2.037, 4.409, 5.5], [-4.076, 5.767, 5.627], [-0.001, 0.003, 5.627], [-0.001, 5.767, 5.627], [-2.037, 7.124, 5.502], [-6.112, 7.124, 5.502], [2.038, 7.124, 5.502], [-4.076, 7.207, 7.546], [-0.001, 1.444, 7.546], [-0.001, 7.207, 7.546], [-2.04, 8.648, 7.472], [2.035, 2.885, 7.472], [-2.04, 2.885, 7.472], [-4.076, 10.085, 7.543], [-0.001, 4.322, 7.543], [-4.076, 4.322, 7.543], [-6.113, 4.322, 9.581], [2.038, 4.322, 9.581], [-2.038, 4.322, 9.581], [-4.075, 5.763, 9.581], [0.0, 0.0, 9.581], [0.0, 5.763, 9.581], [-2.038, 7.204, 9.581], [-6.113, 7.204, 9.581], [-2.038, 1.441, 9.581], [-3.985, 7.192, 11.711], [0.022, 1.452, 11.606], [-0.107, 7.215, 11.693], [-2.054, 8.709, 11.584], [2.054, 2.826, 11.58], [-2.039, 2.89, 11.635], [-4.17, 10.109, 11.712], [0.111, 4.322, 11.7], [-4.098, 4.324, 11.612], [-6.131, 4.375, 13.582], [1.929, 4.154, 14.247], [-2.054, 4.558, 13.5], [-4.154, 5.713, 13.637], [4.15, 5.84, 13.631], [0.001, 5.775, 13.621], [-1.908, 7.433, 14.226], [-6.099, 7.185, 13.599], [2.054, 7.001, 13.504], [-0.692, 3.217, 16.913], [2.617, 6.333, 16.984], [1.855, 3.796, 16.027], [-2.607, 5.324, 17.003], [-3.377, 2.689, 16.909], [0.003, 5.829, 17.018], [-4.38, 7.415, 16.955], [-5.238, 4.677, 16.957], [-1.837, 7.821, 16.001], [-6.971, 6.96, 16.941], [-3.762, 10.008, 16.957], [0.396, 4.299, 19.302], [-0.344, 1.695, 19.297], [2.974, 4.83, 19.31], [-1.472, 6.417, 19.334], [-2.204, 3.779, 19.325], [1.126, 6.93, 19.294], [-3.311, 8.5, 19.282], [-4.065, 5.882, 19.312], [-0.727, 9.009, 19.292], [-5.906, 7.988, 19.303], [-6.654, 5.352, 19.3], [1.507, 5.398, 21.689], [0.766, 2.778, 21.689], [0.025, 0.159, 21.689], [-0.346, 7.494, 21.689], [-1.087, 4.874, 21.689], [-1.828, 2.254, 21.689], [-2.198, 9.59, 21.689], [-2.939, 6.97, 21.689], [-3.68, 4.35, 21.689], [-4.792, 9.066, 21.689], [-5.533, 6.446, 21.689], [-0.716, 3.302, 23.993], [2.618, 6.446, 23.993], [1.877, 3.826, 23.993], [-2.569, 5.398, 23.993], [-3.31, 2.778, 23.993], [0.025, 5.922, 23.993], [-4.421, 7.494, 23.993], [-5.162, 4.874, 23.993], [-1.828, 8.018, 23.993], [-7.014, 6.97, 23.993], [-3.68, 10.114, 23.993]]}, "structure_relaxed_by_DFT": {"cell_angstrom": [[4.075, 5.763, 0.0], [-8.151, 5.763, 0.0], [0.0, 0.0, 29.493]], "elements": ["F", "F", "F", "Sr", "Sr", "Sr", "F", "F", "F", "F", "F", "F", "Sr", "Sr", "Sr", "F", "F", "F", "F", "F", "F", "Sr", "Sr", "Sr", "F", "F", "F", "F", "F", "F", "Sr", "Sr", "Sr", "F", "F", "F", "F", "F", "F", "Sr", "Sr", "Sr", "F", "F", "F", "Al", "Al", "Al", "Al", "Al", "Al", "Al", "Al", "Al", "Al", "Al", "Al", "Al", "Al", "Al", "Al", "Al", "Al", "Al", "Al", "Al", "Al", "Al", "Al", "Al", "Al", "Al", "Al", "Al", "Al", "Al", "Al", "Al", "Al", "Al", "Al", "Al", "Al", "Al", "Al", "Al", "Al", "Al", "Al"], "positions_angstrom": [[-6.113, 4.409, 5.5], [2.038, 4.409, 5.5], [-2.037, 4.409, 5.5], [-4.076, 5.767, 5.627], [-0.001, 0.003, 5.627], [-0.001, 5.767, 5.627], [-2.037, 7.124, 5.502], [-6.112, 7.124, 5.502], [2.038, 7.124, 5.502], [-4.076, 7.207, 7.546], [-0.001, 1.444, 7.546], [-0.001, 7.207, 7.546], [-2.04, 8.648, 7.472], [2.035, 2.885, 7.472], [-2.04, 2.885, 7.472], [-4.076, 10.085, 7.543], [-0.001, 4.322, 7.543], [-4.076, 4.322, 7.543], [-6.113, 4.322, 9.581], [2.038, 4.322, 9.581], [-2.038, 4.322, 9.581], [-4.075, 5.763, 9.581], [0.0, 0.0, 9.581], [0.0, 5.763, 9.581], [-2.038, 7.204, 9.581], [-6.113, 7.204, 9.581], [-2.038, 1.441, 9.581], [-3.991, 7.192, 11.671], [0.027, 1.46, 11.572], [-0.11, 7.214, 11.653], [-2.055, 8.693, 11.612], [2.052, 2.843, 11.61], [-2.039, 2.891, 11.637], [-4.166, 10.109, 11.672], [0.111, 4.329, 11.662], [-4.106, 4.316, 11.578], [-6.133, 4.403, 13.512], [1.918, 4.131, 14.165], [-2.056, 4.61, 13.384], [-4.156, 5.724, 13.629], [4.148, 5.827, 13.621], [-0.004, 5.782, 13.609], [-1.924, 7.456, 14.144], [-6.101, 7.156, 13.524], [2.051, 6.952, 13.387], [-0.7, 3.199, 16.837], [2.595, 6.325, 16.92], [1.856, 3.77, 15.955], [-2.609, 5.329, 16.939], [-3.383, 2.683, 16.821], [-0.01, 5.826, 16.972], [-4.401, 7.4, 16.887], [-5.229, 4.69, 16.909], [-1.878, 7.866, 15.927], [-7.0, 6.934, 16.897], [-3.766, 10.005, 16.896], [0.405, 4.278, 19.275], [-0.346, 1.676, 19.263], [2.977, 4.816, 19.285], [-1.471, 6.403, 19.303], [-2.196, 3.764, 19.293], [1.128, 6.917, 19.269], [-3.303, 8.481, 19.246], [-4.056, 5.863, 19.284], [-0.72, 8.993, 19.264], [-5.904, 7.975, 19.284], [-6.65, 5.335, 19.29], [1.514, 5.389, 21.648], [0.772, 2.769, 21.648], [0.032, 0.15, 21.648], [-0.339, 7.485, 21.648], [-1.08, 4.865, 21.648], [-1.821, 2.245, 21.648], [-2.191, 9.58, 21.648], [-2.932, 6.961, 21.648], [-3.673, 4.341, 21.648], [-4.785, 9.056, 21.648], [-5.526, 6.437, 21.648], [-0.709, 3.293, 23.952], [2.625, 6.437, 23.952], [1.884, 3.817, 23.952], [-2.562, 5.389, 23.952], [-3.303, 2.769, 23.952], [0.032, 5.913, 23.952], [-4.414, 7.485, 23.952], [-5.155, 4.865, 23.952], [-1.821, 8.009, 23.952], [-7.008, 6.961, 23.952], [-3.673, 10.104, 23.952]]}, "notes_on_the_results": {"known_limit": "The work to part is the strained film's, while the metal's surface energy is the unstrained one. The contact angle, the cap on the work of adhesion and any interface energy therefore mix the two, and may be biased where the strain changes the film's area by over 5%, as it does in this cell. The size of that bias wasn't calculated. Some atoms of the film's first layer have been pulled away from its other layers, to over 1.3 times their distance as laid. Parting the film just behind that layer wasn't calculated.", "warnings": ["The ceramic's highest atom, from which the height is taken, is one F that stands 0.52 Å higher than the top of the bare face. It needn't have risen alone."]}, "run_times": ["search of a film's placings with PET-MAD (89 atoms): 55 s on 16 vCPUs (Intel Xeon).", "r²SCAN+rVV10 relaxation of a slab, 5 runs (44 to 89 atoms): 28 to 1,785 s each on 16 vCPUs (AMD EPYC, Intel Xeon).", "r²SCAN+rVV10 levels of a slab (89 atoms): 46 s on 16 vCPUs (Intel Xeon)."]}